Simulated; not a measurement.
{"formula": "SrGd2PdO5", "space_group": "P4/mbm", "property": "Mössbauer parameters", "of": {"nucleus": "155Gd"}, "method": {"name": "r²SCAN", "program": "dft", "known_error": "In our tests its isomer shifts missed 17 measured ones by 0.02 mm/s on average, of a range of 0.7."}, "notes": ["The parameters are for atoms at rest. Velocities are for the γ ray of 86.5 keV. The coupling is eQVzz, for the ground level's tabulated quadrupole moment Q of +1270 mb (Stone, IAEA, INDC(NDS)-0833, 2021).", "The isomer shift is against a source in SmPd₃, from the density at the nucleus by a straight line that is fitted to the measured shifts of 17 sites. Thirteen of those sites are in closely related silicides, and none is in an oxide. In our tests on three metals, Vzz was 0.4 to 1.6 times the measured one.", "Spin–orbit coupling is left out, which can move the gradients at and beside Gd. In our tests it moved some heavy elements' by next to nothing, and Bi's in Bi₂Se₃ by over half.", "The gradients are those of the magnetic state, whose order, uneven filling of the orbitals or slight distortion can give a site a gradient or an asymmetry that the structure's symmetry forbids.", "The remaining notes are on the crystal's structure and ground state.", "The gap in r²SCAN is typically 20 to 30% too narrow, by our tests.", "r²SCAN can choose the wrong magnetic order, or give one to a crystal that really has none."], "values": {"sites": {"Gd": {"isomer_shift_mm_per_s": 0.53, "quadrupole_coupling_mm_per_s": 3.67, "Vzz_1e21_V_per_m2": 8.34, "asymmetry": 0.6, "Vzz_axis": "along c"}}}, "structure": {"cell": {"a": 6.542, "c": 5.816}, "sites": [["Sr", "2a", 0, 0, 0], ["Gd", "4h", 0.1727, 0.6727, 0.5], ["Pd", "2d", 0, 0.5, 0], ["O", "2b", 0, 0, 0.5], ["O", "8k", 0.3547, 0.8547, 0.2501]], "relaxed_in": "r²SCAN", "starting_structure": "a guess, made by putting other elements into a known structure and scaling its cell"}, "ground_state": {"method": "r²SCAN", "program": "dft", "energy_above_hull_meV_per_atom": 39, "magnetic_order": "antiferromagnetic"}, "notes_on_the_results": {"notes": ["No hyperfine field is given, since in our tests at Eu and Gd its contact part was 3 to 8 times the whole measured field."]}, "run_times": {"this_property": ["r²SCAN single point with electric field gradients (18 atoms, 144 k-points, spin-polarised): 33 s on 16 vCPUs (Intel Xeon)."]}}